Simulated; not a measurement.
{"material": "Al0.67Sc0.33N with La on 16.7% of the cation sites, stress-free", "series": ["Wurtzites with 8 La on cation sites, in a cell of 48 formula units, stress-free: the host changes", "Al0.67Sc0.33N with 8 X on cation sites, in a cell of 48 formula units, stress-free: the element X changes", "Al0.67Sc0.33N with n La on cation sites, in a cell of 48 formula units, stress-free: the number n changes"], "method": "Plane-wave PAW DFT in our DFT code, with static nuclei, in a neutral periodic cell of 48 formula units, Al24Sc16La8N48. Structures were searched with the learned potential PET-MAD, which also proposed the steps, and relaxed on r²SCAN+rVV10's forces at the k-point (¼, ¼, ¼). Values in r²SCAN, PBEsol and LDA are each relaxed again in that functional, on its own lattice, and HSE06's are single points on the r²SCAN+rVV10 structures. Energies, gaps and charges are taken on four k-points that include Γ, after a search for lower electronic states, which also tries spin in the main method, and in the others if the gap is narrow. A gap is between the last filled and the first empty level there, a defect's included. The smooth cutoff is centred at 570 eV, or 510 eV in HSE06. The cell's size and c/a are free, and it keeps its hexagonal shape. The cations are in one fixed quasi-random arrangement. Coordinations are Hoppe's effective ones, with their weighted bond lengths. The dopants' and vacancies' sites aren't searched again in the reversed state, so it can differ in energy. Uniform reversal is a climbing elastic band on which the columns of atoms along c are held in step. The atoms are otherwise free. A barrier is its top over the starting state. That top wasn't tested for a second unstable direction, so a lower way may lie beside it. The polarisation is half the charge that a reversal moves along c, by Berry phases. Those phases, and the images' and the reversed state's energies, are at (¼, ¼, ¼). The steepest slope is the field along c at which the band's own path would run downhill throughout. Nothing is relaxed in a field, so it only estimates the intrinsic coercive field. Real films switch by nuclei and moving walls, at lower fields. The free path holds no atoms, and its barrier depends on the cell's size. It was searched with PET-MAD, on which its way between the saddles rests. The other methods have only the saddle that is highest in the main one.", "known_errors": ["The checks against measurements give mean differences, for r²SCAN+rVV10 unless another method is named. Our marks were set beforehand. A value's is in brackets, and changes between compositions or stresses have to be within 50% of their size, with 80% going the right way.", "The polarisation, against the remanent one of AlScN, AlBN, AlYN, AlGdN, GaScN and ZnMgO films: 7% off on 15 values (mark 10%); the changes are 37% off; 6 of 6 go the right way. This met our marks.", "The steepest slope of a uniform reversal's energy against its polarisation, in stress-free cells, against alloy films' coercive fields: 4.0 times as large on 9 values (mark 50%). This missed our marks. In clamped AlScN it's 6 times. Films switch by nuclei and moving walls.", "That slope's relative changes, against those of coercive fields: the changes are 39% off; 12 of 14 go the right way. This met our marks.", "Barriers have no measured values. Other dopants weren't checked, nor the effects of vacancies.", "VASP's r²SCAN+rVV10 differs by 1% on 6 barriers (of 228 meV per formula unit on average).", "In undoped crystals, on 24 barriers (of 409 meV per formula unit on average), the differences from the RPA are 3% for r²SCAN+rVV10, 4% for r²SCAN, 8% for PBEsol, 4% for LDA and 2% for HSE06.", "The free path is searched twice, the second time harder, and the lower sound one is kept. ", "Our DFT code warns that the Berry phases' mesh is coarse, but 2×2×4 k-points changed 7 polarisations by 0.2% at most.", "Another quasi-random arrangement of the dopants changed 12 uniform barriers by 4% on average, and 19 meV per formula unit at most."], "starting_state": {"r²SCAN+rVV10": {"a_A": 3.417, "c_A": 5.159, "c_over_a": 1.51, "mean_u": 0.3998, "least_and_most_buckling_of_a_column_A": [0.2, 0.72], "volume_per_cation_site_A3": 26.08, "by_element": {"Al": {"coordination": 3.9, "bond_A": 1.922, "bader_charge_e": 2.48}, "Sc": {"coordination": 4.1, "bond_A": 2.112, "bader_charge_e": 1.87}, "La": {"coordination": 4.2, "bond_A": 2.378, "bader_charge_e": 1.81}, "N": {"coordination": 3.4, "bond_A": 1.99, "bader_charge_e": -2.16}}}, "gap_eV": {"r²SCAN+rVV10": 2.49, "HSE06": 3.24}}, "uniform_reversal": {"by the layered hexagonal structure": {"motion": "Each buckled layer flattens, and buckles the other way.", "barrier_meV_per_formula_unit": {"r²SCAN+rVV10": 150.9, "r²SCAN": 157.2, "PBEsol": 115.5, "LDA": 112.9, "HSE06": 147.6}, "polarisation_uC_per_cm2": {"r²SCAN+rVV10": 95.9, "r²SCAN": 96.1, "PBEsol": 94.3, "LDA": 95.2}, "steepest_slope_as_a_field_there_and_back_MV_per_cm": {"r²SCAN+rVV10": [25.2, 25.8], "r²SCAN": [26.1, 27.5], "PBEsol": [19.6, 21.4], "LDA": [20.0, 21.4]}, "reversed_state's_energy_meV_per_formula_unit": {"r²SCAN+rVV10": 2.8, "r²SCAN": 2.7, "PBEsol": 1.6, "LDA": 2.5}, "r²SCAN+rVV10": {"anions'_mean_travel_against_the_cations_A": 1.042, "effective_charge_of_an_anion_over_that_travel_e": -3.0, "images": {"charge_switched_uC_per_cm2": [0.0, 4.1, 10.1, 18.2, 33.3, 59.5, 96.1, 130.8, 157.4, 173.9, 183.1, 188.0, 191.9], "energy_meV_per_formula_unit": [0.0, 5.3, 25.3, 58.8, 99.6, 134.0, 150.6, 135.9, 103.1, 65.5, 33.0, 10.8, 2.8], "largest_force_left_eV_per_A": 0.08}}, "top": {"r²SCAN+rVV10": {"a_A": 3.614, "c_A": 4.511, "c_over_a": 1.248, "mean_u": 0.5007, "least_and_most_buckling_of_a_column_A": [-0.03, 0.04], "volume_per_cation_site_A3": 25.52, "by_element": {"Al": {"coordination": 3.9, "bond_A": 1.956, "bader_charge_e": 2.48}, "Sc": {"coordination": 4.6, "bond_A": 2.146, "bader_charge_e": 1.89}, "La": {"coordination": 4.8, "bond_A": 2.405, "bader_charge_e": 1.79}, "N": {"coordination": 3.7, "bond_A": 2.037, "bader_charge_e": -2.17}}}, "gap_eV": {"r²SCAN+rVV10": 1.5, "HSE06": 2.12}}}}, "lowest_free_path_found": {"search": "PET-MAD relaxed 10 paths, towards 1 reversed state. The one that was kept, by its r²SCAN+rVV10 top, began as the route by the layered hexagonal structure, taken by single columns. It has 14 high summits in PET-MAD, of which r²SCAN+rVV10 refined 1.", "barrier_meV_per_formula_unit": {"r²SCAN+rVV10": 35.6, "r²SCAN": 33.0, "PBEsol": 32.3, "LDA": 34.5, "HSE06": 31.1}, "PET-MAD": {"deepest_well_on_the_way_under_both_polar_states_meV_per_formula_unit": 11}, "r²SCAN+rVV10": {"barrier_eV_per_cell": 1.71, "barrier_over_the_lowest_uniform_one": 0.24, "columns_at_the_top": {"under a fifth of the way": 9, "on their way": 2, "over four fifths of the way": 13}}, "top": {"r²SCAN+rVV10": {"a_A": 3.42, "c_A": 5.211, "c_over_a": 1.524, "mean_u": 0.5185, "least_and_most_buckling_of_a_column_A": [-0.76, 0.73], "volume_per_cation_site_A3": 26.4, "by_element": {"Al": {"coordination": 3.9, "bond_A": 1.92, "bader_charge_e": 2.48}, "Sc": {"coordination": 4.1, "bond_A": 2.11, "bader_charge_e": 1.88}, "La": {"coordination": 4.1, "bond_A": 2.371, "bader_charge_e": 1.81}, "N": {"coordination": 3.3, "bond_A": 1.988, "bader_charge_e": -2.17}}}, "gap_eV": {"r²SCAN+rVV10": 2.54, "HSE06": 3.31}}}, "changes": {"from": "AlN with Sc on 33.3% of the cation sites, stress-free", "the barrier to uniform reversal by the layered hexagonal structure, in meV per formula unit": {"r²SCAN+rVV10": 69.1, "r²SCAN": 66.0, "PBEsol": 62.8, "LDA": 66.9, "HSE06": 67.3, "methods_agree_on_the_sign": "yes"}, "the barrier on the lowest free path found, in meV per formula unit": {"r²SCAN+rVV10": -24.4, "r²SCAN": -25.1, "HSE06": -25.8, "methods_agree_on_the_sign": "yes"}, "the polarisation that reverses by the layered hexagonal structure, in μC/cm²": {"r²SCAN+rVV10": -14.6, "r²SCAN": -15.2, "PBEsol": -14.1, "LDA": -13.4, "methods_agree_on_the_sign": "yes"}}, "r²SCAN+rVV10_structure_at_the_top_by_the_layered_hexagonal_structure": {"cell_A": [[10.843, 0.0, 0.0], [0.0, 12.521, 0.0], [0.0, 0.0, 9.022]], "fractional_positions": {"Al": "0.9937 0.9931 0.9815; 0.1554 0.2037 0.9796; 0.9876 0.1423 0.2099; 0.9959 0.9915 0.4709; 0.9870 0.1400 0.7433; 0.1536 0.9232 0.2250; 0.0361 0.4938 0.4722; 0.0121 0.6658 0.7345; 0.1641 0.9233 0.7272; 0.3358 0.1646 0.2205; 0.5048 0.4101 0.2340; 0.5065 0.2516 0.4645; 0.3603 0.5209 0.9861; 0.4875 0.7669 0.9899; 0.4956 0.9279 0.2144; 0.4765 0.7635 0.4551; 0.4768 0.9296 0.7364; 0.8413 0.2318 0.9969; 0.6664 0.1692 0.2090; 0.8382 0.2265 0.4512; 0.6588 0.1726 0.7438; 0.8195 0.9283 0.2159; 0.6333 0.5050 0.4559; 0.8811 0.9024 0.7339", "Sc": "0.1945 0.4135 0.2095; 0.0207 0.4974 0.9782; 0.1614 0.7623 0.9739; 0.1609 0.7635 0.4805; 0.3234 0.9982 0.9861; 0.4954 0.2550 0.9838; 0.3305 0.0003 0.4634; 0.3415 0.1574 0.7279; 0.5113 0.4132 0.7055; 0.3290 0.6814 0.2200; 0.3531 0.5202 0.4603; 0.3299 0.6863 0.7276; 0.6605 0.0061 0.9615; 0.8625 0.3939 0.2447; 0.8229 0.7643 0.9709; 0.6375 0.6813 0.2223", "La": "0.1424 0.2429 0.4727; 0.2055 0.4082 0.7385; 0.9856 0.6695 0.2285; 0.6697 0.0106 0.4919; 0.8568 0.3878 0.7080; 0.6899 0.4917 0.9787; 0.8246 0.7345 0.4839; 0.6407 0.6749 0.7196", "N": "0.9818 0.9871 0.2172; 0.1620 0.2271 0.1958; 0.9706 0.1347 0.4641; 0.1929 0.4354 0.4580; 0.0149 0.9933 0.7361; 0.1419 0.2163 0.7573; 0.9905 0.1443 0.9911; 0.2034 0.4519 0.9883; 0.0214 0.4891 0.2221; 0.1657 0.7711 0.2248; 0.0176 0.6468 0.4991; 0.1522 0.9326 0.4580; 0.0268 0.5119 0.7304; 0.1541 0.7701 0.7289; 0.9981 0.6692 0.9665; 0.1499 0.9281 0.9945; 0.3321 0.0082 0.2239; 0.4949 0.2497 0.2234; 0.3566 0.1688 0.4732; 0.5007 0.4058 0.4602; 0.3185 0.9914 0.7279; 0.5081 0.2498 0.7270; 0.3281 0.1656 0.9761; 0.4966 0.4219 0.9831; 0.3696 0.5120 0.2219; 0.4842 0.7762 0.2179; 0.3279 0.6891 0.4711; 0.4878 0.9100 0.4635; 0.3769 0.5276 0.7266; 0.4781 0.7838 0.7285; 0.3394 0.6786 0.9781; 0.4915 0.9172 0.9883; 0.6647 0.0082 0.2129; 0.8359 0.2223 0.2206; 0.6686 0.1987 0.4636; 0.9245 0.3658 0.4583; 0.6052 0.0288 0.7431; 0.8296 0.1999 0.7295; 0.6731 0.1800 0.9888; 0.8728 0.3814 0.9852; 0.6815 0.4831 0.2584; 0.7953 0.7820 0.2174; 0.6028 0.6553 0.4498; 0.8572 0.9118 0.5108; 0.6755 0.4907 0.6771; 0.8600 0.7527 0.7439; 0.6418 0.6851 0.9839; 0.8364 0.9292 0.9402"}}, "run_times": ["one route's r²SCAN+rVV10 relaxations and elastic bands in our DFT code, with starts and steps from PET-MAD (96 atoms): 1,304 s on 8 vCPUs (AMD EPYC).", "a search for paths with PET-MAD, and its r²SCAN+rVV10 saddles in our DFT code, 2 runs (96 atoms): 1,676 to 4,107 s each on 16 vCPUs (AMD EPYC, Intel Xeon).", "r²SCAN+rVV10 single points in our DFT code, with a search for lower electronic states and Bader charges (96 atoms): 356 s on 16 vCPUs (AMD EPYC).", "the phases, bands and saddle relaxed again in r²SCAN, in our DFT code, with steps from PET-MAD (96 atoms): 597 s on 8 vCPUs (AMD EPYC).", "r²SCAN single points in our DFT code, with a search for lower electronic states (96 atoms): 269 s on 16 vCPUs (AMD EPYC).", "the phases, bands and saddle relaxed again in PBEsol, in our DFT code, with steps from PET-MAD (96 atoms): 594 s on 8 vCPUs (AMD EPYC).", "PBEsol single points in our DFT code, with a search for lower electronic states (96 atoms): 72 s on 16 vCPUs (AMD EPYC).", "the phases, bands and saddle relaxed again in LDA, in our DFT code, with steps from PET-MAD (96 atoms): 431 s on 8 vCPUs (AMD EPYC).", "LDA single points in our DFT code, with a search for lower electronic states (96 atoms): 46 s on 16 vCPUs (AMD EPYC).", "HSE06 single points in our DFT code, with a search for lower electronic states (96 atoms): 74 s on one H200.", "r²SCAN+rVV10 single points in our DFT code, with a search for lower electronic states and Berry phases (96 atoms): 258 s on 16 vCPUs (AMD EPYC).", "r²SCAN single points in our DFT code, with a search for lower electronic states and Berry phases (96 atoms): 217 s on 16 vCPUs (AMD EPYC).", "PBEsol single points in our DFT code, with a search for lower electronic states and Berry phases (96 atoms): 56 s on 16 vCPUs (AMD EPYC).", "LDA single points in our DFT code, with a search for lower electronic states and Berry phases (96 atoms): 49 s on 16 vCPUs (AMD EPYC)."]}